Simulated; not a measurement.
{"material": "amorphous Si₉₄Al₆ oxynitride with 63% N", "family": "silicate glasses and oxynitrides", "design": {"base": "Si", "second": "Al", "second_percent": 6, "third": null, "third_percent": 0, "fourth": null, "fourth_percent": 0, "nitrogen": 63}, "nominal_atomic_percent": {"Al": 2.4, "N": 37.78, "O": 22.19, "Si": 37.63}, "method": "One cell of this glass, which learned potentials quenched from the melt and DFT then relaxed. One cell's values scatter about the glass's. Springs kept the hot anions from pairing. So fast a quench leaves more disorder than a real glass has, and the composition may really crystallise or unmix. VASP then calculated the cells in r²SCAN+rVV10 at one k-point, without spin. A cell counts as relaxed if no force is over 0.15 eV/Å. A learned potential proposes how the ions follow a strain or a field, and directions in which it slides are pinned. That can leave one cell's modulus a fifth too high. The moduli are Voigt's averages, an upper bound. Neighbours are counted within 1.32 times the cation's usual distance to its three nearest anions, and their means are over the cations. The mean bond length averages each kind of bond's median. The formation energy is from the elements' crystals and molecules, whose runs had their own cutoff and k-meshes, with no correction. The electrons' responses are plain r²SCAN's. The spectrum is of independent electrons on a finer mesh, with the empty bands raised by HSE06's shift. Tauc's line is fitted where α is 30,000 to 200,000 per cm, and no gap is given where it ends well below the cells' lowest transitions. The index is at 633 nm, from ε∞ in a finite field, with that spectrum's dispersion.", "check_against_measurements": {"summary": "Against measurements on dense films and bulk glasses of oxides and oxynitrides, this method's mean error, and its root-mean-square error in a change, were: density 1% low and 5% (45 cases); Young's modulus 18% low and 21% (29 cases); index 1% high and 3% (34 cases); dielectric constant κ 3% low and 37% (76 cases); Tauc gap 13% low and 23% (31 cases, and 1 with no value). Over amorphous materials of all sorts, they were 1% high and 2% for 50 bond lengths, and 1% high and 13% for 53 coordination numbers. No formation energy or thermal conductivity was compared.", "properties": {"density": {"bar": "met", "least_change_taken_as_resolved": "12%"}, "Young's modulus": {"bar": "missed, with an error in a change of 21% (23% among films), against a bar of 11% and 64% for predicting no change", "least_change_taken_as_resolved": "26%"}, "refractive index": {"bar": "missed, with an error in a change of 4.1% among films, against a bar of 3.5% and 19% for predicting no change", "least_change_taken_as_resolved": "7%"}, "dielectric constant κ": {"bar": "missed, with an error in a change of 37% (45% among films), against a bar of 15% and 90% for predicting no change", "least_change_taken_as_resolved": "45%"}, "Tauc gap": {"bar": "missed, with an error in a change of 23%, against a bar of 9% and 39% for predicting no change", "least_change_taken_as_resolved": "26%"}, "mean bond length": {"bar": "missed, with an error in a change of 2.7% among films, against a bar of 2% and 22% for predicting no change", "least_change_taken_as_resolved": "4%"}, "mean coordination number": {"bar": "missed, with an error in a change of 13% (15% among films), against a bar of 10% and 69% for predicting no change", "least_change_taken_as_resolved": "17%"}}}, "atoms_in_the_cell": {"Al": 2, "N": 38, "O": 22, "Si": 38}, "density_g_per_cm3": 2.754, "youngs_modulus_gpa": 180.544, "mean_coordination": 4.075, "mean_bond_length_angstrom": 1.717, "formation_energy_ev_per_atom": -1.705, "bulk_modulus_gpa": 123.681, "shear_modulus_gpa": 71.832, "failures": [], "structure_from_the_learned_potential": {"cubic_cell_side_angstrom": 10.667, "positions_angstrom": {"Al": [[4.571, 9.476, 3.11], [6.766, 3.218, 4.299]], "N": [[8.228, 0.741, 3.979], [3.642, 6.396, 2.411], [6.239, 5.452, 1.313], [9.205, 6.872, 7.917], [6.499, 3.682, 9.585], [9.965, 5.895, 5.144], [8.093, 7.64, 4.321], [1.415, 10.349, 4.984], [10.073, 8.66, 6.156], [9.704, 0.829, 6.259], [4.796, 7.312, 10.652], [4.424, 8.046, 8.342], [8.19, 9.162, 2.196], [7.182, 5.587, 6.246], [1.39, 10.401, 2.135], [10.384, 8.622, 0.789], [8.498, 3.265, 5.082], [4.952, 2.79, 7.383], [2.075, 6.528, 5.075], [3.714, 3.069, 9.416], [0.494, 8.398, 8.841], [5.03, 0.447, 8.359], [2.19, 7.284, 0.036], [9.517, 0.912, 1.431], [7.632, 1.722, 7.956], [9.082, 6.243, 1.835], [5.836, 1.465, 5.624], [10.658, 8.316, 3.51], [3.027, 1.882, 5.295], [6.059, 9.705, 4.089], [7.253, 5.097, 3.83], [7.853, 3.561, 1.48], [4.996, 2.818, 1.072], [2.92, 9.695, 9.346], [8.777, 4.504, 8.269], [4.124, 0.348, 2.235], [5.156, 4.055, 4.963], [10.578, 5.922, 10.111]], "O": [[0.736, 5.312, 7.363], [1.062, 10.352, 7.389], [8.964, 9.797, 8.306], [0.155, 1.985, 4.215], [0.573, 0.157, 10.11], [5.729, 7.985, 2.448], [4.869, 6.775, 4.755], [9.035, 2.475, 9.987], [3.599, 9.924, 6.501], [7.236, 10.39, 6.478], [6.794, 0.643, 1.457], [10.391, 3.7, 1.213], [6.88, 6.632, 8.869], [0.991, 5.864, 1.901], [2.499, 1.779, 0.591], [4.66, 5.443, 8.493], [2.533, 1.345, 7.662], [2.262, 2.375, 2.913], [5.982, 2.093, 3.308], [3.029, 8.634, 3.623], [2.86, 4.569, 0.65], [1.373, 3.996, 5.109]], "Si": [[10.369, 5.327, 1.059], [8.494, 0.366, 7.357], [9.515, 8.022, 2.162], [7.107, 8.546, 3.4], [0.951, 5.479, 5.673], [8.492, 4.998, 5.134], [7.723, 5.223, 2.181], [3.87, 1.765, 8.393], [0.517, 7.562, 10.313], [5.026, 3.904, 8.709], [9.679, 7.615, 4.827], [9.217, 2.592, 0.919], [3.436, 8.118, 9.891], [6.099, 1.344, 7.314], [5.121, 6.712, 1.549], [0.087, 10.37, 0.938], [6.331, 3.829, 0.648], [2.552, 1.012, 2.029], [8.024, 3.115, 8.905], [4.119, 9.671, 8.038], [1.394, 9.36, 3.557], [7.834, 5.91, 7.772], [3.436, 3.088, 0.393], [0.11, 10.176, 6.036], [10.184, 5.54, 8.442], [9.771, 8.413, 7.823], [1.666, 2.597, 4.402], [4.552, 2.66, 5.625], [5.321, 6.831, 9.063], [2.458, 6.022, 1.244], [5.921, 5.557, 5.023], [9.343, 1.813, 4.857], [2.532, 0.451, 6.186], [3.31, 6.88, 4.102], [6.81, 0.256, 4.913], [1.279, 9.911, 8.964], [5.447, 1.429, 1.985], [8.175, 0.212, 2.277]]}}, "structure_relaxed_by_dft": {"cubic_cell_side_angstrom": 10.653, "positions_angstrom": {"Al": [[4.567, 9.45, 3.094], [6.738, 3.216, 4.301]], "N": [[8.215, 0.736, 3.962], [3.634, 6.391, 2.422], [6.224, 5.432, 1.323], [9.207, 6.856, 7.915], [6.495, 3.67, 9.576], [9.959, 5.879, 5.142], [8.093, 7.616, 4.305], [1.414, 10.33, 4.974], [10.061, 8.643, 6.153], [9.686, 0.826, 6.241], [4.788, 7.293, 10.646], [4.45, 8.049, 8.341], [8.175, 9.146, 2.192], [7.166, 5.579, 6.253], [1.386, 10.376, 2.123], [10.361, 8.607, 0.79], [8.472, 3.252, 5.068], [4.955, 2.799, 7.368], [2.07, 6.546, 5.098], [3.705, 3.08, 9.401], [0.499, 8.391, 8.832], [5.026, 0.454, 8.341], [2.193, 7.289, 0.049], [9.505, 0.905, 1.427], [7.629, 1.733, 7.938], [9.07, 6.223, 1.838], [5.819, 1.484, 5.601], [10.644, 8.299, 3.507], [3.009, 1.879, 5.291], [6.048, 9.692, 4.083], [7.238, 5.095, 3.838], [7.845, 3.551, 1.478], [4.981, 2.808, 1.064], [2.92, 9.679, 9.325], [8.772, 4.494, 8.254], [4.116, 0.338, 2.227], [5.127, 4.064, 4.94], [10.579, 5.908, 10.102]], "O": [[0.746, 5.283, 7.354], [1.06, 10.35, 7.374], [8.946, 9.782, 8.29], [0.148, 1.985, 4.196], [0.566, 0.158, 10.091], [5.72, 7.971, 2.449], [4.864, 6.784, 4.757], [9.036, 2.475, 9.979], [3.599, 9.907, 6.486], [7.199, 10.415, 6.477], [6.781, 0.641, 1.444], [10.389, 3.69, 1.225], [6.89, 6.626, 8.88], [0.99, 5.867, 1.908], [2.49, 1.768, 0.574], [4.662, 5.442, 8.491], [2.535, 1.344, 7.66], [2.257, 2.37, 2.895], [5.979, 2.088, 3.297], [3.025, 8.626, 3.621], [2.862, 4.57, 0.651], [1.382, 4.0, 5.08]], "Si": [[10.359, 5.316, 1.065], [8.486, 0.373, 7.35], [9.493, 7.999, 2.167], [7.099, 8.535, 3.399], [0.954, 5.468, 5.67], [8.482, 4.985, 5.139], [7.71, 5.208, 2.187], [3.871, 1.772, 8.384], [0.517, 7.555, 10.305], [5.022, 3.901, 8.698], [9.678, 7.597, 4.824], [9.214, 2.583, 0.926], [3.44, 8.111, 9.881], [6.101, 1.325, 7.289], [5.111, 6.695, 1.555], [0.081, 10.35, 0.931], [6.323, 3.814, 0.652], [2.546, 1.0, 2.015], [8.018, 3.109, 8.899], [4.124, 9.664, 8.025], [1.389, 9.342, 3.548], [7.831, 5.903, 7.772], [3.422, 3.083, 0.387], [0.104, 10.161, 6.02], [10.184, 5.522, 8.436], [9.764, 8.399, 7.822], [1.664, 2.591, 4.387], [4.53, 2.674, 5.619], [5.329, 6.829, 9.061], [2.457, 6.021, 1.247], [5.909, 5.553, 5.027], [9.323, 1.808, 4.841], [2.519, 0.446, 6.181], [3.303, 6.88, 4.11], [6.787, 0.278, 4.884], [1.282, 9.906, 8.949], [5.433, 1.423, 1.975], [8.159, 0.205, 2.26]]}}, "run_times": ["melt and quench on the learned potential PET-MAD-S 1.6 (with VASP's single points, to correct its pressure), 6 runs (100 to 102 atoms): 5,950 to 8,630 s each on 4 vCPUs (AMD EPYC).", "r²SCAN+rVV10 relaxation in VASP, 6 runs (100 to 102 atoms): 235 to 438 s each on 16 vCPUs (AMD EPYC, Intel Xeon).", "r²SCAN response to a field in VASP, 4 runs (100 atoms): 454 to 1,064 s each on 16 vCPUs (AMD EPYC, Intel Xeon).", "r²SCAN+rVV10 force constants in VASP, 4 runs (100 atoms): 314 to 629 s each on 16 vCPUs (AMD EPYC, Intel Xeon).", "r²SCAN+rVV10 elastic constants in VASP, 6 runs (100 to 102 atoms): 580 to 831 s each on 16 vCPUs (AMD EPYC, Intel Xeon).", "HSE06 levels in VASP, 4 runs (100 atoms): 83 to 134 s each on 16 vCPUs (AMD EPYC, Intel Xeon).", "r²SCAN optical spectrum in VASP, 4 runs (100 atoms): 306 to 553 s each on 16 vCPUs (AMD EPYC, Intel Xeon)."]}